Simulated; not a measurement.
{"formula": "K4LiNp3O12", "space_group": "Im-3m", "property": "relaxed structure and formation energy", "method": {"name": "r²SCAN", "program": "dft", "known_error": "On compounds of Pa to Cm in our tests, with or without rVV10, it missed over 50 measured formation enthalpies by 0.07 to 0.08 eV per atom and 147 volumes by 2.2% on average."}, "notes": ["A learned potential took the relaxation's first steps, and DFT finished it. No distortion of lower symmetry was looked for, except any that an order of spins or orbitals brings, so the crystal may be unstable against one.", "The values with spin–orbit coupling rest on a further run, with no atom moved and the spins started along c. All the others leave it out. With Pa to Cm we haven't tested the coupling's effect on the formation energy against measurement, and it can differ much between functionals and between programs.", "The hull is built from a list of measured and predicted phases of these elements, in the same method. Most of those were relaxed by a learned potential and then loosely by DFT, which in a few left the potential's cell as it was.", "In our tests the cohesive energies of Th to Cm missed by up to 1 eV per atom.", "A label such as O1 counts that element's sites, in the structure's order.", "The formation energy is relative to bcc K, bcc Li, α-Np and O₂ molecules.", "Our list of phases has no other structure of this formula, so none was compared.", "A partly filled 5f shell has several states in r²SCAN, and a calculation can end in one that is up to 0.1 eV per atom above the lowest, with another gap and another ranking of the magnetic orders.", "The moments on neptunium are the spins alone, without the orbital moment, which opposes the spin and is usually as large or larger. The real moments on neptunium, and their order, may be quite different, or they may vanish.", "Neptunium has no stable isotope, so this crystal is radioactive.", "With spin–orbit coupling a gap in r²SCAN is usually too narrow, so it needn't be nearer the real one than the gap without.", "r²SCAN can choose the wrong magnetic order, or give one to a crystal that really has none."], "caution": "Some of these results are doubtful; see the notes after them.", "structure": {"cell": {"a": 8.5}, "sites": [["K", "8c", 0.25, 0.25, 0.25], ["Li", "2a", 0, 0, 0], ["Np", "6b", 0, 0.5, 0.5], ["O", "12d", 0.25, 0, 0.5], ["O", "12e", 0.2785, 0, 0]], "relaxed_in": "r²SCAN", "before_relaxation": {"source": "a calculated one from the Alexandria database", "space_group": "Im-3m", "cell": {"a": 8.573}, "sites": [["K", "8c", 0.25, 0.25, 0.25], ["Li", "2a", 0, 0, 0], ["Np", "6b", 0, 0.5, 0.5], ["O", "12d", 0.25, 0, 0.5], ["O", "12e", 0.2779, 0, 0]]}}, "values": {"formation_energy_eV_per_atom": -2.711, "energy_above_hull_meV_per_atom": 3, "cohesive_energy_eV_per_atom": 5.32, "band_gap_eV": 0.48, "density_g_per_cm3": 5.77, "volume_Å3_per_atom": 15.35, "magnetic_order": "antiferromagnetic", "kind_of_order_is_decided_in_this_method": true, "net_moment_μB_per_formula_unit": 0.0, "formation_energy_with_spin_orbit_eV_per_atom": -2.751, "band_gap_with_spin_orbit_eV": 0.33, "dimensions_of_bonding": 3, "is_polar": false, "nearest_neighbours_Å": {"Np–O": 1.88, "Li–O": 2.37, "K–O": 3.01}, "neighbours": {"K": "12 O (6 at 3.01 and 6 at 3.02 Å) [KO₁₂ cuboctahedron]", "Li": "6 O at 2.37 Å [LiO₆ octahedron]", "Np": "6 O (2 at 1.88 and 4 at 2.13 Å, the nearest two 180° apart) [NpO₆ octahedron, uneven bonds]", "O1": "2 Np at 2.13 Å (180° apart) and 4 K at 3.01 Å", "O2": "1 Np at 1.88 Å, 1 Li at 2.37 Å and 4 K at 3.02 Å"}, "shortest_distances_of_other_pairs_Å": {"K–Li": 3.68, "K–Np": 3.68}, "lowest_mixture_of_other_formulas": [{"formula": "K2NpO4", "space_group": "I4/mmm", "share_of_atoms": 0.438, "formation_energy_eV_per_atom": -2.722, "structure_is_from": "the Materials Project"}, {"formula": "K2Np2O7", "space_group": "Imma", "share_of_atoms": 0.412, "formation_energy_eV_per_atom": -2.895, "structure_is_from": "Alexandria"}, {"formula": "Li4NpO5", "space_group": "I4/m", "share_of_atoms": 0.125, "formation_energy_eV_per_atom": -2.626, "structure_is_from": "the Materials Project"}, {"formula": "O2", "space_group": "C2/m", "share_of_atoms": 0.025, "formation_energy_eV_per_atom": -0.028, "structure_is_from": "the Materials Project"}], "energy_above_that_mixture_meV_per_atom": 3}, "notes_on_the_results": {"notes": ["Through its 6 O, Li shares corners with 6 Np. Through its 6 O, Np shares corners with 2 Li and 4 Np (Np–O–Np 180°). That count leaves out K.", "The relaxed crystal is itself among the listed phases, one from Alexandria.", "The starting structure's symmetry leaves electrons in a partly filled degenerate level, so strains that split it were tried too, and led to this state.", "Spin–orbit coupling, which the search of orders leaves out, splits an f shell's levels by itself, so the real crystal may gain nothing by distorting.", "A distortion to a lower symmetry shifts atoms by up to 0.06 Å, which is averaged out in the structure that is given. Before that averaging, 1/3 of Np has 6 O (2 at 1.88 and 4 at 2.07 Å) and 2/3 has 6 O (2 at 1.88, 2 at 2.12 and 2 at 2.18 Å).", "Whether the band gap is direct is left open, since the calculated cell is nearly 4 copies of a smaller one, whose bands it folds together. r²SCAN puts the filled 5f levels of neptunium too high and the empty ones too low, so the real gap may be much wider than r²SCAN's, as it was by 1.5 to 2 eV in our tests of three dioxides.", "Spin–orbit coupling changes the gap by at most a third, and on average narrows the direct gaps by under a third of the least one, so the bands are taken not to be inverted by it."]}, "run_times": {"relaxation_and_ground_state": ["The learned potential PET-OMat, first guess at the structure, which DFT may not use (20 atoms): 6 s on 4 vCPUs (AMD EPYC).", "r²SCAN single point, 14 runs (20 atoms): from 18 s (5×5×5 k-mesh, light settings) to 1.8 min (4×4×4 k-mesh, spin-polarised, light settings) on 4 vCPUs (Intel Xeon), summing to 12 min.", "r²SCAN single point, 28 runs (spin-polarised): from 14 s (20 atoms, 3×3×3 k-mesh) to 2.6 min (20 atoms, 4×4×4 k-mesh, light settings) on 16 vCPUs (Intel Xeon), summing to 23 min.", "r²SCAN relaxation, 2 runs (20 atoms, 5×5×5 k-mesh, spin-polarised): 53 s (4 steps) and 3.0 min (11 steps) on 16 vCPUs (Intel Xeon).", "r²SCAN single point with band energies, 3 runs (20 atoms, spin-polarised): from 26 s (5×5×5 k-mesh, bands at 15 k-points) to 43 s (5×5×5 k-mesh, bands at 97 k-points) on 16 vCPUs (Intel Xeon), summing to 95 s.", "r²SCAN+SOC single point with band energies, 2 runs (20 atoms, 32 k-points): 2.9 min (bands at 17 k-points) and 6.5 min (with a search for the band edges over many further k-points) on 16 vCPUs (Intel Xeon).", "Together these used 11 vCPU-hours."]}}